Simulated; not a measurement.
{"material": "amorphous Si₄₉Se₅₁", "nominal_atomic_percent": {"Se": 51.0, "Si": 49.0}, "how_its_cells_were_made": "A learned potential (a NEP) cooled 6 melts of about 100 atoms (starting temperature 1200 K) at 0.7 K/ps, under 0.3 GPa, and another, PET-MAD, annealed them. VASP, in r²SCAN+rVV10 without spin, then relaxed each glass's atoms and volume at 0 K. The melts were cooled under a load, which was chosen to bring six trial glasses near their measured densities. So fast a quench leaves more disorder than a real glass has, and the composition may really crystallise or unmix.", "cell": "Number 1 of 6. One cell's values scatter about the glass's.", "atoms_in_the_cell": {"Se": 51, "Si": 49}, "structure": {"method": "A learned potential's quench, last relaxed in r²SCAN+rVV10 by our DFT code.", "cubic_cell_side_angstrom": 14.054, "positions_angstrom": {"Se": [[7.02, 2.43, 0.27], [0.57, 11.56, 12.39], [7.43, 9.08, 7.47], [13.3, 8.69, 13.99], [11.07, 2.16, 8.09], [3.04, 13.03, 4.95], [5.64, 6.96, 4.54], [5.5, 8.75, 10.7], [11.09, 5.61, 0.08], [12.02, 11.02, 10.06], [8.08, 4.93, 2.6], [11.58, 7.08, 6.23], [8.26, 10.74, 10.62], [8.93, 8.48, 3.57], [10.14, 3.2, 11.53], [4.48, 4.08, 2.13], [9.97, 14.04, 10.97], [1.02, 13.72, 1.13], [2.33, 10.67, 8.91], [11.06, 2.58, 1.36], [5.99, 0.58, 3.79], [9.06, 5.42, 8.14], [6.11, 10.74, 4.61], [3.27, 9.58, 13.94], [9.44, 12.31, 7.7], [6.57, 7.89, 0.9], [7.96, 6.31, 11.9], [5.41, 4.63, 9.36], [2.3, 4.66, 8.15], [3.07, 0.16, 9.83], [13.36, 1.12, 12.08], [6.66, 1.19, 10.79], [4.38, 13.51, 13.5], [13.42, 6.28, 3.0], [12.51, 2.62, 4.56], [2.38, 5.05, 4.89], [13.81, 10.43, 6.26], [1.41, 10.4, 2.79], [9.46, 9.12, 13.66], [13.07, 13.21, 3.87], [4.43, 6.05, 13.02], [7.79, 2.7, 6.07], [0.82, 3.02, 1.53], [4.0, 7.42, 7.49], [11.92, 9.6, 3.55], [5.8, 12.55, 8.38], [0.62, 7.69, 9.65], [9.67, 0.14, 4.07], [7.76, 12.5, 13.57], [11.5, 6.89, 10.98], [13.91, 4.05, 10.61]], "Si": [[0.33, 5.5, 8.91], [0.89, 5.99, 13.34], [1.01, 8.51, 5.91], [3.33, 2.69, 12.69], [3.03, 2.66, 0.98], [11.0, 10.9, 1.97], [2.61, 9.34, 4.46], [10.0, 12.01, 9.9], [0.93, 13.77, 12.89], [0.46, 6.27, 5.08], [8.93, 9.88, 1.73], [4.33, 10.91, 7.81], [8.96, 3.13, 8.07], [8.23, 0.48, 0.5], [5.78, 2.7, 12.34], [4.0, 10.99, 5.48], [5.33, 11.2, 2.48], [7.44, 11.69, 1.65], [3.78, 7.31, 11.1], [3.87, 7.73, 3.28], [11.81, 3.6, 6.5], [11.53, 10.14, 13.85], [10.47, 2.43, 3.56], [1.9, 4.42, 11.78], [10.2, 5.26, 6.17], [6.79, 4.47, 11.16], [3.34, 5.29, 10.1], [4.7, 9.09, 1.6], [12.69, 6.76, 12.96], [2.9, 0.5, 11.94], [7.63, 11.15, 8.46], [7.76, 13.82, 2.66], [13.19, 5.47, 6.85], [13.63, 10.96, 4.06], [4.27, 13.25, 3.02], [10.61, 0.44, 0.61], [3.23, 0.31, 1.23], [2.03, 8.55, 8.02], [2.92, 5.65, 2.74], [11.21, 13.15, 2.52], [11.6, 13.84, 12.57], [10.07, 5.43, 12.08], [0.94, 5.32, 1.58], [2.64, 7.55, 13.07], [8.18, 2.85, 10.3], [8.97, 4.07, 4.54], [5.36, 8.97, 8.43], [7.24, 7.09, 2.95], [12.36, 11.63, 12.24]]}}, "density": {"method": "The volume that VASP's r²SCAN+rVV10 gave after the learned potential's quench.", "known_error": "It was about 4% under the measured density in 32 chalcogenide glasses and films.", "g_per_cm3": 3.23}, "thermal_conductivity": {"method": "Calculated by the harmonic theory of Allen and Feldman, in r²SCAN+rVV10 without spin, by our plane-wave PAW DFT code. That relaxed the cell's atoms again at its volume, to 0.003 eV/Å, and found its force constants by perturbation theory, at 300 eV and Γ. They were interpolated to 4×4×4 wavevectors, with the long-ranged forces of the Born charges. A mode's diffusivity sums its couplings to the others by the heat flux, and we gave that sum's delta function a Gaussian's standard deviation of 0.6 meV, which is four spacings of the lower half of the modes. The modes have Bose–Einstein statistics, and the structure is frozen at every temperature. Anharmonicity, the long free paths of sound waves, any electrons' heat and a film's interfaces are left out.", "known_error": "It usually reads low, and it failed its check on changes. For about 35 chalcogenide glasses and films at room temperature, it gave a median of about 0.75 of the measured value, and 0.6 to 1.15 for eight in ten. Most bulk selenides read about 0.7, as did Ge₂Sb₂Te₅, the best-measured film, while one laboratory's films and two Te-rich glasses mostly read high. It followed the changes among bulk Ge–Ga–Se glasses, but among like tellurides it did worse than assuming none. Other temperatures are unchecked, and many such glasses soften or crystallise below 600 K.", "at_300_k_w_per_m_k": 0.196, "along_x_y_and_z_at_300_k_w_per_m_k": [0.229, 0.19, 0.168], "by_temperature_w_per_m_k": {"100 K": 0.154, "150 K": 0.174, "200 K": 0.185, "250 K": 0.191, "300 K": 0.196, "400 K": 0.2, "500 K": 0.203, "600 K": 0.204}}, "dielectric_response": {"method": "Perturbation theory in r²SCAN+rVV10 by our DFT code, on one shifted k-point, with the ions' part from the harmonic modes at Γ. One soft mode can dominate that part in a cell.", "known_error": "These weren't checked against measurements, and defect levels in a quenched cell's gap can inflate them. In 99 chalcogenide cells the electronic constant was a median 6% above that of a method in VASP, and the static one 9%.", "electronic_dielectric_constant": 6.25, "static_dielectric_constant": 7.99, "mean_born_charges_e": {"Se": -1.3, "Si": 1.35}}, "run_times": ["r²SCAN+rVV10 relaxation, perturbation theory with a field and Allen–Feldman sums in our DFT code (100 atoms): 690 s on 16 vCPUs (AMD EPYC)."]}